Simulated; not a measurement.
{"formula": "Au3Sb", "space_group": "Pmmn", "property": "optical response and colour of a metal", "method": {"name": "r²SCAN", "program": "dft", "known_error": "In our tests on 21 metals, its reflectance near 633 nm missed the measured one by 4 percentage points in the median, but by 19 to 28 in copper, TiN and AuAl₂, and in an earlier test by 38 in VN."}, "notes": ["The spectrum is that of independent particles, without local fields or spin–orbit coupling. The free electrons' damping isn't calculated, but taken as 0.1 eV. The transitions between bands are smeared by 0.1 eV, and their lifetimes, which would smooth peaks and dips, are left out.", "A reflectance is a flat surface's at normal incidence, and the colour is that of its mirror reflection in daylight. They and ε are means over polarisations. The film is free-standing and has that mean ε, and the sunlight is AM1.5G. The sphere is far smaller than the wavelength, and a value for a range is a mean over photon energy.", "r²SCAN puts the filled d bands of Au too high, so any transitions from them begin too low, in a true metal by some tenths of an eV.", "The lowest plasmon is taken as the first energy at which ε₁ rises through zero with an ε₂ under 2, or under 5 if that zero is sharp. The strongest peak of energy loss can lie far higher. Over 8 eV ε₁ often grazes zero, so the plasmon can be many eV wide, and another zero could have counted. Its energy hasn't been tested against measurement."], "caution": "The crystal's structure or ground state is in some doubt; see the notes after the results.", "values": {"unscreened_plasma_energy_of_free_electrons_eV": 6.12, "least_unscreened_plasma_energy_over_polarisations_eV": 5.47, "polarisation_of_plasmon_and_onset": "along a", "lowest_plasmon_eV": 9.86, "interband_onset_eV": null, "reflectance_percent": {"450 nm": 68, "550 nm": 73, "633 nm": 75, "650 nm": 75}, "permittivity_at_633_nm": {"ε1": -19, "ε2": 20}, "interband_ε2": {"0.5 eV": 115, "0.75 eV": 80, "1 eV": 58, "1.25 eV": 42, "1.5 eV": 32, "2 eV": 19, "3 eV": 11, "5 eV": 5.1}, "plasmonic_quality_−ε1/ε2_at_633_nm": 0.93, "colour_CIELAB": {"L*": 88, "a*": 0, "b*": 4, "C*": 4}, "sunlight_absorbed_by_an_opaque_piece_percent": 24, "daylight_through_a_10_nm_film_percent": 21, "width_of_hyperbolic_range_eV": 0.0, "absorption_of_a_small_sphere_in_water_um2_per_um3": {"400 to 700 nm": 14, "700 to 1350 nm": 2.5}, "mean_interband_ε2_from_800_to_2500_nm": 61}, "structure": {"origin_choice": 2, "cell": {"a": 3.82, "b": 5.659, "c": 7.6}, "sites": [["Au", "2a", 0.25, 0.25, 0.1548], ["Au", "4e", 0.25, 0.0018, 0.6317], ["Sb", "2b", 0.25, 0.75, 0.1244]], "relaxed_in": "r²SCAN", "starting_structure": "a calculated one from the Alexandria database"}, "ground_state": {"method": "r²SCAN", "program": "dft", "energy_above_hull_meV_per_atom": 88, "magnetic_order": "none"}, "notes_on_the_results": {"notes": ["The free electrons' plasma energy is 6.12 eV (7.0 along a, 5.5 along b and 5.8 along c). The plasmon is given for light polarised along a, where the crystal conducts best. With the transitions between bands, the lowest plasmon lies at 9.86 eV, where that polarisation's ε₁ rises through zero and ε₂, with the free electrons' part, is 1.8.", "For light polarised along a, the ε₂ of the transitions between bands is already over 1 at 0.3 eV, the lowest energy that is looked at, so no onset is given. A clear window, in which it stays under 1 just above the plasmon, is looked for only where the plasmon lies under 5 eV.", "At 633 nm, by axis, ε is −23 + 15i along a, −11 + 25i along b and −22 + 20i along c. Depending on the polarisation, it reflects 81% along a, 66% along b and 77% along c, a contrast of 14 points by the unrounded values.", "The absorption of a small sphere of it in water has no strong, clear peak between 0.5 and 5 eV, but rises to 100 μm² per μm³ by 5 eV. The sphere's plasmon needs ε₁ near −3.5 and a small ε₂.", "The remaining notes are on the crystal's structure and ground state.", "The crystal's relaxation moved far from the starting structure.", "Another structure of this formula, one from Alexandria in space group Pnma, lies 18 meV per atom below the crystal."]}, "run_times": {"this_property": ["r²SCAN single point with independent-particle optics (8 atoms, 360 k-points, 90-point k-mesh for the optics, 122 bands, k·p interpolation between the k-points): 2.3 min on 4 vCPUs (Intel Xeon)."]}}